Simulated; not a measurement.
{"formula": "NaAg2TeCl8", "space_group": "P2/m", "property": "magnetic ground state among collinear orders", "method": {"name": "r²SCAN+rVV10", "program": "dft", "known_error": "On oxides and halides that come out as metals without a U in our tests, it told rightly whether a magnet has a net moment or is an antiferromagnet in 25 of 44, and gave moments to 32 of 38 that have no magnetic order. Its competing phases and elements may have used any of our builds. Put on one zero, their energies agreed within 0.13 meV per atom in nine of ten, but about one magnetic run in fifty ended in another state."}, "notes": ["The moments are spins alone, and a site's is that within a sphere whose radius is about 0.4 of its atom's shortest bond.", "A label such as Cl1 counts that element's sites, in the structure's order.", "The values with spin–orbit coupling rest on a further run, with no atom moved and the spins started along c. All the others leave it out.", "Without a U, r²SCAN+rVV10 can turn an insulating oxide or halide with moments into a metal.", "r²SCAN+rVV10 can give a metal moments that are too large, or that the real one lacks, and can choose the wrong order."], "caution": "Some of these results are doubtful; see the notes after them.", "values": {"magnetic_order": "ferromagnetic", "kind_of_order_is_decided_in_this_method": false, "net_moment_μB_per_formula_unit": 1.0, "magnetisation_T": 0.039, "site_moments_μB": {"Ag": 0.21, "Cl1": 0.16, "Cl2": 0.09}, "spin_polarisation_at_fermi_level_percent": -100, "whole_band_gap_of_the_insulating_spin_eV": 1.75, "with_spin_orbit": {"sizes_of_spin_moments_μB": {"Ag": 0.21, "Cl": {"from": 0.0, "to": 0.16}}, "net_spin_moment_μB_per_formula_unit": 1.0}, "without_it_on_the_same_k_points": {"sizes_of_spin_moments_μB": {"Ag": 0.21, "Cl": {"from": 0.0, "to": 0.16}}, "net_spin_moment_μB_per_formula_unit": 1.0}, "list_of_orders": [{"order": "spins opposed in none of the Ag–Ag pairs at 3.70 Å, all at 6.05 Å and none at 6.45 Å", "energy_meV_per_magnetic_atom": -0.2}, {"order": "parallel spins", "energy_meV_per_magnetic_atom": 0}, {"order": "spins opposed in none of the Ag–Ag pairs at 3.70 Å, none at 6.05 Å and all at 6.45 Å", "energy_meV_per_magnetic_atom": 0.1}, {"order": "spins opposed in none of the Ag–Ag pairs at 3.70 Å, all at 6.05 Å and all at 6.45 Å", "energy_meV_per_magnetic_atom": 0.2}, {"order": "spins opposed in all of the Ag–Ag pairs at 3.70 Å, all at 6.05 Å and none at 6.45 Å", "energy_meV_per_magnetic_atom": 1.9}]}, "structure": {"cell": {"a": 6.054, "b": 7.771, "c": 6.455, "beta": 94.63}, "sites": [["Na", "1a", 0, 0, 0], ["Ag", "2l", 0.5, 0.238, 0.5], ["Te", "1b", 0, 0.5, 0], ["Cl", "2m", 0.251, 0, 0.3621], ["Cl", "2n", 0.2689, 0.5, 0.3448], ["Cl", "4o", 0.2346, 0.269, 0.8485]], "relaxed_in": "r²SCAN+rVV10", "starting_structure": "a calculated one from the Alexandria database"}, "ground_state": {"method": "r²SCAN+rVV10", "program": "dft", "energy_above_hull_meV_per_atom": 50}, "notes_on_the_results": {"notes": ["By their coarse meshes of k-points, the list's energies can be several meV off.", "The polarisation is averaged over about 0.1 eV, and is negative since it favours the minority spin.", "The crystal's strongest bonds, judged by their lengths, formed layers before its relaxation, and now form a three-dimensional network.", "The magnetic order is undecided, since the lowest states are too close to rank with confidence. One of them has opposed spins and no net moment, and the values are for another.", "No state is clearly lower than this one, of those found from 17 collinear starts. The list's distances and energies, per Ag, are from rougher runs with fewer k-points, on the structure relaxed from parallel spins. With the full k-points, and relaxed only where that promised a gain, the best other state lies 0.3 meV per Ag lower. That is so slight that parallel spins are shown by convention. The list leaves out further states, from +2.4 up.", "The ground state's Fermi level lies about 0.3 eV below a gap of about 1.3 eV, with 1 hole between them for every 12 atoms. It is a half-metal, with its gap in the majority spin."]}}